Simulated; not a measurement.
{"formula": "BaCoOsO6", "space_group": "P312", "property": "Bader charges", "method": {"name": "r²SCAN+U (U = 2.3 eV on Co), with Bader's analysis of the density", "program": "our DFT code", "known_error": "In our tests on over 100 crystals, our DFT code's and VASP's mean charges of an element differed by 0.01 e in the median, and by about 0.3 e at most, in perchlorates, where our DFT code's match a calculation with all the electrons."}, "notes": ["A Bader charge is not an oxidation state: in a salt it's usually smaller, and in an alloy it also counts how the atoms share the space.", "Our own script averages the atoms' charges, and gives any maximum of the density on a bond between two like atoms of a non-metal or metalloid to those atoms.", "The values leave out spin–orbit coupling.", "The remaining notes are on the crystal's structure and ground state.", "With spin–orbit coupling a gap in r²SCAN+U is usually too narrow, so it needn't be nearer the real one than the gap without.", "The magnetic orders were compared without spin–orbit coupling, which is strong on Os, and can change which is lowest.", "r²SCAN+U can choose the wrong magnetic order, or give one to a crystal that really has none."], "caution": "The crystal's structure or ground state is in some doubt; see the notes after the results.", "values": {"mean_charges_e": {"Ba": 1.71, "Co": 1.56, "Os": 2.71, "O": -1.0}, "mean_basin_volumes_Å3": {"Ba": 25.3, "Co": 7.1, "Os": 9.7, "O": 14.1}}, "structure": {"cell": {"a": 5.085, "c": 5.664}, "sites": [["Ba", "1a", 0, 0, 0], ["Co", "1d", "1/3", "2/3", 0.5], ["Os", "1f", "2/3", "1/3", 0.5], ["O", "6l", -0.0006, 0.3942, 0.6864]], "relaxed_in": "r²SCAN+U (U = 2.3 eV on Co)", "starting_structure": "a calculated one from the Alexandria database"}, "ground_state": {"method": "r²SCAN+U", "program": "our DFT code", "energy_above_hull_meV_per_atom": 27, "magnetic_order": "antiferromagnetic"}, "notes_on_the_results": {"notes": ["The remaining notes are on the crystal's structure and ground state.", "The crystal has moments on Os, which has no U, and in our tests on such compounds the gap in r²SCAN+U was typically a third of HSE06's."]}, "run_times": {"this_property": ["Our DFT code, r²SCAN+U single point with Bader charges (18 atoms, 256 k-points, spin-polarised): 68 s on 16 vCPUs (Intel Xeon)."]}}